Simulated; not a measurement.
{"formula": "CsFeZrSe3", "space_group": "P2_1/m", "property": "Bader charges", "method": {"name": "r²SCAN+rVV10, with Bader's analysis of the density", "program": "our DFT code", "known_error": "In our tests on over 100 crystals, our DFT code's and VASP's mean charges of an element differed by 0.01 e in the median, and by about 0.3 e at most, in perchlorates, where our DFT code's match a calculation with all the electrons."}, "notes": ["Sites are numbered by element in the order of the structure's list, and are given only where an element's atoms differ by 0.05 e or more.", "A Bader charge is not an oxidation state: in a salt it's usually smaller, and in an alloy it also counts how the atoms share the space.", "Our own script averages the atoms' charges, and gives any maximum of the density on a bond between two like atoms of a non-metal or metalloid to those atoms.", "The remaining notes are on the crystal's structure and ground state.", "r²SCAN's large moments can open a gap in a chalcogenide or pnictide of Fe, Co or Ni that is really a metal, as FeSe is, though a real gap may also be over twice as wide.", "r²SCAN+rVV10 can choose the wrong magnetic order, or give one to a crystal that really has none.", "r²SCAN puts the magnetic metals Cr, Fe and Co too low in energy beside many of their compounds, so this crystal's energy above the hull may be too high."], "values": {"mean_charges_e": {"Cs": 0.8, "Fe": 0.6, "Zr": 1.91, "Se": -1.1}, "charges_of_unlike_sites_e": {"Se1": -1.1, "Se2": -1.17, "Se3": -1.03}, "mean_basin_volumes_Å3": {"Cs": 36.3, "Fe": 13.6, "Zr": 13.8, "Se": 32.7}}, "structure": {"cell": {"a": 9.331, "b": 3.905, "c": 10.079, "beta": 116.43}, "sites": [["Cs", "2e", 0.2418, 0.25, 0.2583], ["Fe", "2e", 0.0954, 0.25, 0.6175], ["Zr", "2e", 0.6941, 0.25, 0.1578], ["Se", "2e", 0.1185, 0.25, 0.867], ["Se", "2e", 0.5171, 0.25, 0.8529], ["Se", "2e", 0.7987, 0.25, 0.4587]], "relaxed_in": "r²SCAN+rVV10", "starting_structure": "a calculated one from the Alexandria database"}, "ground_state": {"method": "r²SCAN+rVV10", "program": "our DFT code", "energy_above_hull_meV_per_atom": 15, "magnetic_order": "antiferromagnetic"}, "run_times": {"this_property": ["Our DFT code, r²SCAN+rVV10 single point with Bader charges (24 atoms, 64 k-points, spin-polarised): 2.8 min on 16 vCPUs (Intel Xeon)."]}}